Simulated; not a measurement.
{"formula": "Y2ScZr3N6", "space_group": "C2/m", "property": "orbital make-up of the electronic states", "method": {"name": "r²SCAN, with Löwdin's projections of the states", "program": "our DFT code", "known_error": "In our tests on 61 crystals, our DFT code and VASP agreed within 0.05 eV on a centre and 1 point on a share nine times in ten, but another choice of orbitals often changes a share by 10 to 60% of itself, and typically moves a centre by 0.1 eV, or by 0.3 for an early metal's d and 0.7 for a metal's p."}, "notes": ["Our DFT code projects the states on free atoms' orbitals, made orthogonal by Löwdin's method, and our own script averages over energy, so counts and shares are approximate.", "A shell's centre is the mean energy of the middle 80% of its filled states, over all its element's atoms, and its marks are the means around their 10% and 90% points. Its count includes its share of the bonds, so a formally empty shell has one too.", "What a shell has below the lowest energy that is counted, as in the 2s bands of N, O and F, is left out, so its count can be short.", "Energies are from the Fermi level, and states are counted down to −12 eV. A shell may have gaps between its marks, so its centre is a mean and needn't be a level. Weight in a distant band can pull a mark far out, and the centre too.", "Densities of states are of both spins, and are converged to about 5%, except beside narrow peaks and in dips. Those at the Fermi level are averaged over about 0.1 eV, so beside a steep edge they take in its tail.", "The rest of the states lies in shells that aren't named, such as most elements' outer s, or in no orbital, as between the atoms. Most metals' empty p shells aren't projected on, so their neighbours' counts and shares take in part of that weight.", "The d shells of Y and Sc are wide enough to take in part of the neighbours' states, so their weight in the filled states and at the Fermi level can be too high."], "structure": {"cell": {"a": 5.701, "b": 9.876, "c": 5.736, "beta": 109.35}, "sites": [["Y", "4g", 0, 0.3332, 0], ["Sc", "2a", 0, 0, 0], ["Zr", "2d", 0, 0.5, 0.5], ["Zr", "4h", 0, 0.1647, 0.5], ["N", "4i", 0.2374, 0, 0.737], ["N", "8j", 0.2498, 0.1623, 0.2628]], "relaxed_in": "r²SCAN", "starting_structure": "a calculated one from the Alexandria database"}, "values": {"filled_shells": {"Y 4d": {"electrons_per_atom": 1.6, "centre_eV": -4.02, "lower_mark_eV": -6.0, "upper_mark_eV": -0.7}, "Sc 3d": {"electrons_per_atom": 1.5, "centre_eV": -3.73, "lower_mark_eV": -5.6, "upper_mark_eV": -0.6}, "Zr 4d": {"electrons_per_atom": 2.3, "centre_eV": -4.26, "lower_mark_eV": -6.0, "upper_mark_eV": -0.7}, "N 2p": {"electrons_per_atom": 4.2, "centre_eV": -4.51, "lower_mark_eV": -5.9, "upper_mark_eV": -3.2}}, "states_at_the_fermi_level_per_eV_per_atom": 0.24, "mean_states_per_eV_per_atom_in_ranges_from_the_fermi_level": {"−1.5 to 0 eV": 0.15, "−0.3 to 0 eV": 0.23, "0 to 0.3 eV": 0.25, "0 to 1.5 eV": 0.34}, "shares_at_the_fermi_level_percent": {"Zr 4d": 50, "Y 4d": 18, "N 2p": 18, "Sc 3d": 11, "the rest": 3}, "states_at_the_fermi_level_per_eV_per_atom_of_its_element": {"Y 4d": 0.27, "Sc 3d": 0.32, "Zr 4d": 0.49, "N 2p": 0.086}}, "ground_state": {"method": "r²SCAN", "program": "our DFT code", "energy_above_hull_meV_per_atom": 21, "magnetic_order": "none"}, "notes_on_the_results": {"notes": ["Within 1.5 eV of the Fermi level the density of states, per eV and atom and averaged over about 0.1 eV, is highest (0.43) at +1.40 eV. Within 1.5 eV of the Fermi level it is lowest (0.072) at the lower end of that range."]}, "run_times": {"this_property": ["Our DFT code, r²SCAN single point with density of states (12 atoms, 448 k-points, 2,352-point k-mesh for the density of states): 35 s on 16 vCPUs (AMD EPYC)."]}}